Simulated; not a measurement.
{"formula": "Sc4GaN3", "space_group": "P6_3/mmc", "property": "Bader charges", "method": {"name": "r²SCAN, with Bader's analysis of the density", "program": "our DFT code", "known_error": "In our tests on over 100 crystals, our DFT code's and VASP's mean charges of an element differed by 0.01 e in the median, and by about 0.3 e at most, in perchlorates, where our DFT code's match a calculation with all the electrons."}, "notes": ["Sites are numbered by element in the order of the structure's list, and are given only where an element's atoms differ by 0.05 e or more.", "A Bader charge is not an oxidation state: in a salt it's usually smaller, and in an alloy it also counts how the atoms share the space.", "Our own script averages the atoms' charges, and gives any maximum of the density on a bond between two like atoms of a non-metal or metalloid to those atoms.", "Electrons between the atoms, as in an electride, count as an atom's unless the density has a maximum there."], "values": {"mean_charges_e": {"Sc": 1.75, "Ga": -1.22, "N": -1.92}, "charges_of_unlike_sites_e": {"Sc1": 1.67, "Sc2": 1.82}, "mean_basin_volumes_Å3": {"Sc": 9.6, "Ga": 27.0, "N": 14.3}}, "structure": {"cell": {"a": 3.2, "c": 24.41}, "sites": [["Sc", "4e", 0, 0, 0.1556], ["Sc", "4f", "1/3", "2/3", 0.0518], ["Ga", "2c", "1/3", "2/3", 0.25], ["N", "2a", 0, 0, 0], ["N", "4f", "1/3", "2/3", 0.6082]], "relaxed_in": "r²SCAN", "starting_structure": "a calculated one from the Open Quantum Materials Database"}, "ground_state": {"method": "r²SCAN", "program": "our DFT code", "energy_above_hull_meV_per_atom": 23, "magnetic_order": "none"}, "run_times": {"this_property": ["Our DFT code, r²SCAN single point with Bader charges (16 atoms, 450 k-points): 27 s on 4 vCPUs (AMD EPYC)."]}}